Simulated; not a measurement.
{"material": "amorphous SiO₂/largely crystalline HfO₂ with an oxide layer of Lu, at 3.6×10¹⁴ cations/cm²", "family": "thinner and thicker dipole layers between amorphous silica and largely crystalline hafnia", "design": {"dopant": "Lu", "codopant": null, "share": 50, "cations": 4}, "added_cations_1e14_per_cm2": {"Lu": 3.63}, "method": "Learned potentials made this structure. NEP89 quenched the two films, and PET-MAD relaxed them, and then, with every mass set to 25 u, melted the middle of the stack at 5000 K, held it at 3200 K for 4.5 ps, cooled it to 1400 K in 9 ps and then to 100 K, and relaxed it. r²SCAN at 500 eV (PAW, Γ point, dipole correction) then relaxed it for up to 12 steps, towards 0.12 eV/Å. Atoms tagged 0 stayed where the potentials put them, and those tagged 2 moved as one body. The undoped stacks' and crystalline oxides' values were calculated beforehand in the DFT code, with the same PAW files. A threshold shift is the vacuum step of a blank, which is the same stack with a layer of HfO₂, less this stack's. The blank's layer has as many cations as this one. What HSE06 adds to the blank is taken from a blank with eight. No cell was tested for whether bonds still join the silica to the hafnia.", "check_against_measurements": "At this dose the method failed its check. With La, Al and Y, mean shifts from the blank were 0.165 V off, where predicting no shift gives 0.166, though the three came out in the measured order. From the stack with no layer, which wasn't the check's zero, they were 0.05 V off. The measured values were interpolated or scaled from other doses, and the other elements and quantities are unchecked at this one. No measured shift was compared for Lu.", "limits": "There is no silicon channel, gate metal or fixed charge, and the layer was put at the interface by hand. The potentials have no explicit long-range electrostatics. PET-MAD's energies favour large dipoles more than r²SCAN's do, so it probably exaggerates differences between layers. The slab's free faces can set its gap. The melt's height is fixed by an assumed volume for each oxide, which the added thickness mostly repeats.", "note": "This is one small glass. Its step scatters from glass to glass by 0.6 to 1.2 V, depending on the layer, so only the mean of many is a prediction. A state's shares are as the DFT code divides it among the atoms, and another division would give other shares.", "zero_of_the_shifts": "The blank only adds HfO₂ to HfO₂, which should shift nothing, yet its vacuum step lies 0.21 ± 0.05 V from that of the stack with no layer, for an unknown cause. So the zero of these shifts is unsure by about that much, and those from the blank were mostly more negative than the measured ones. This layer's mean shift is negative from the blank and positive from the stack with no layer, so the calculation doesn't show which way it moves a threshold.", "threshold_shift_of_all_cells_V": {"mean": -0.047, "standard_error": 0.087, "cells": 128, "mean_from_the_stack_with_no_layer": 0.166}, "r2SCAN": {"vacuum_step_hafnia_less_silica_eV": -1.359, "slab_gap_eV": 4.249, "highest_filled_state_shares": {"O": 0.95, "Si": 0.0, "Hf": 0.05, "Lu": 0.0}, "lowest_empty_state_shares": {"O": 0.38, "Si": 0.0, "Hf": 0.62, "Lu": 0.0}, "threshold_shift_V": 0.4, "largest_force_left_eV_per_angstrom": 0.207, "dopants": {"Lu": {"effective_coordination_number": 4.84, "oxygen_bond_angstrom": 2.171, "share_of_its_oxygens_on_Si": 0.82, "share_of_its_oxygens_on_Hf": 0.53}}, "Si_O_Si_bridges": 37, "oxygens_on_one_Si": 21, "O_O_bonds": 0}, "structure_from_the_learned_potentials": {"cell_angstrom": [10.5, 10.5, 28.0], "elements": "O O O Si O O Si Si O O O O O O Si O O Si Si O O O Si O O Si Si Si Si O O O Si Si O O O O O O O O O Si O Si O O O O O O Si Si Si O Si O Si O Si O O Si O Si Si O O O O O O O Hf O O O Hf O O O Hf O O O O Hf Hf Hf O Hf Hf Hf O Hf Hf O Hf O Hf Hf O O O Hf Hf O O O O O Hf O O O Hf O O O Hf Hf O Hf O Hf Hf O O O O O O O O O Hf O O O O O O O O O Lu O O Lu Lu Lu O O", "tags": "0010101110110011100001100000111101010111100011001100110001111111000011002121222112111212221121211121112122122111121222122221211111122211222212121111111111", "positions_angstrom": [[1.993, 1.491, 8.929], [4.124, 2.274, 7.532], [0.899, 8.469, 9.937], [9.264, 4.665, 6.008], [8.637, 8.934, 10.05], [5.684, 2.677, 5.501], [4.691, 9.961, 9.597], [3.464, 3.422, 13.525], [8.272, 0.911, 10.441], [8.797, 4.752, 7.563], [6.179, 9.694, 10.212], [3.086, 4.539, 16.959], [2.145, 7.383, 7.993], [10.11, 0.345, 8.685], [6.335, 5.653, 10.326], [10.211, 8.308, 12.173], [7.266, 5.291, 11.582], [0.971, 0.713, 7.922], [4.201, 2.12, 5.927], [4.209, 0.537, 5.565], [8.827, 8.846, 6.018], [8.8, 2.852, 17.352], [8.696, 10.36, 9.277], [0.707, 1.694, 6.639], [6.186, 9.282, 5.997], [2.077, 8.446, 6.76], [9.853, 7.606, 6.328], [4.667, 9.713, 6.385], [8.286, 5.315, 15.292], [3.618, 3.373, 9.883], [2.386, 4.307, 12.755], [6.57, 4.708, 9.019], [0.854, 7.152, 8.957], [7.846, 2.388, 10.935], [7.365, 2.613, 7.632], [4.853, 5.687, 11.083], [4.688, 10.034, 7.974], [1.084, 0.268, 15.795], [4.555, 4.409, 14.304], [1.062, 5.833, 9.819], [4.282, 2.586, 12.357], [10.065, 7.369, 7.954], [2.804, 2.816, 5.354], [7.881, 3.848, 8.55], [4.321, 0.927, 10.232], [8.714, 2.478, 14.031], [1.689, 9.894, 7.364], [1.978, 3.761, 7.631], [6.686, 5.176, 15.348], [6.644, 7.142, 9.722], [3.549, 8.567, 6.084], [7.71, 10.076, 8.021], [4.654, 2.375, 10.814], [1.256, 7.256, 15.261], [2.926, 2.761, 8.5], [8.186, 3.61, 5.335], [1.425, 3.113, 6.245], [3.781, 8.894, 10.337], [7.813, 0.022, 15.262], [8.233, 2.619, 12.481], [7.157, 8.444, 10.494], [7.553, 1.574, 14.814], [7.175, 8.139, 12.099], [1.167, 8.485, 11.505], [9.304, 6.249, 5.592], [7.235, 2.443, 6.01], [7.643, 9.903, 6.41], [7.726, 0.898, 5.719], [8.632, 3.352, 9.886], [8.885, 3.926, 14.759], [0.268, 4.088, 5.675], [0.856, 7.983, 5.776], [8.287, 4.841, 22.612], [9.398, 8.229, 18.96], [1.742, 3.088, 22.236], [9.521, 5.25, 19.001], [8.284, 1.342, 22.608], [0.271, 10.089, 20.851], [9.657, 8.338, 21.138], [4.343, 1.35, 19.086], [4.979, 7.545, 13.715], [0.269, 3.09, 20.849], [8.726, 8.083, 13.308], [8.904, 5.978, 16.652], [1.507, 6.654, 18.075], [2.994, 10.096, 20.653], [6.891, 8.641, 18.325], [1.743, 10.089, 22.239], [1.743, 6.588, 22.232], [6.994, 6.588, 22.24], [8.32, 6.339, 14.04], [7.222, 3.01, 18.458], [4.409, 8.341, 21.135], [5.284, 10.103, 18.57], [3.037, 8.341, 22.605], [8.464, 9.946, 18.499], [8.032, 6.594, 18.573], [3.009, 2.327, 14.626], [6.99, 3.088, 22.237], [1.737, 9.837, 12.239], [0.086, 1.712, 17.247], [0.342, 5.229, 17.457], [0.594, 1.34, 22.665], [4.788, 6.77, 16.807], [3.037, 4.838, 22.603], [9.657, 1.339, 21.137], [3.25, 3.036, 18.435], [5.846, 8.343, 22.665], [5.519, 3.088, 20.847], [4.262, 8.359, 19.04], [0.934, 3.429, 17.982], [2.238, 7.356, 12.057], [2.995, 0.723, 15.748], [2.996, 6.59, 20.649], [4.159, 4.875, 19.106], [5.522, 6.591, 20.85], [4.404, 1.338, 21.137], [0.596, 4.842, 22.662], [0.816, 5.77, 15.507], [8.245, 10.089, 20.654], [6.992, 10.089, 22.237], [9.655, 4.839, 21.138], [8.287, 8.339, 22.61], [4.967, 4.733, 16.361], [0.596, 8.336, 22.663], [3.421, 6.611, 18.433], [4.747, 8.471, 15.472], [2.688, 7.806, 15.56], [0.139, 8.227, 14.706], [5.355, 3.047, 17.384], [6.838, 5.017, 18.329], [8.244, 6.589, 20.654], [0.272, 6.588, 20.843], [5.845, 4.839, 22.662], [9.916, 0.944, 18.895], [6.593, 9.469, 15.382], [4.408, 4.839, 21.133], [5.843, 1.338, 22.663], [2.99, 3.085, 20.65], [3.036, 1.341, 22.613], [3.763, 9.919, 14.333], [8.241, 3.093, 20.653], [6.932, 0.897, 18.561], [5.523, 10.09, 20.844], [2.302, 1.554, 17.462], [4.345, 10.067, 16.838], [3.772, 8.859, 12.43], [8.826, 0.021, 16.561], [6.245, 2.608, 10.711], [6.033, 5.749, 13.197], [0.37, 10.362, 13.878], [2.695, 5.45, 11.073], [8.72, 9.939, 14.005], [10.141, 1.79, 14.169]]}, "structure_after_r2SCAN": {"cell_angstrom": [10.5, 10.5, 28.0], "elements": "O O O Si O O Si Si O O O O O O Si O O Si Si O O O Si O O Si Si Si Si O O O Si Si O O O O O O O O O Si O Si O O O O O O Si Si Si O Si O Si O Si O O Si O Si Si O O O O O O O Hf O O O Hf O O O Hf O O O O Hf Hf Hf O Hf Hf Hf O Hf Hf O Hf O Hf Hf O O O Hf Hf O O O O O Hf O O O Hf O O O Hf Hf O Hf O Hf Hf O O O O O O O O O Hf O O O O O O O O O Lu O O Lu Lu Lu O O", "tags": "0010101110110011100001100000111101010111100011001100110001111111000011002121222112111212221121211121112122122111121222122221211111122211222212121111111111", "positions_angstrom": [[1.993, 1.491, 8.929], [4.124, 2.274, 7.532], [0.825, 8.394, 10.003], [9.264, 4.665, 6.008], [8.614, 8.925, 10.075], [5.684, 2.677, 5.501], [4.676, 9.974, 9.591], [3.234, 3.296, 13.448], [8.278, 0.897, 10.428], [8.797, 4.752, 7.563], [6.173, 9.702, 10.136], [2.79, 4.474, 16.888], [2.145, 7.383, 7.993], [10.11, 0.345, 8.685], [6.289, 5.64, 10.342], [9.962, 7.476, 12.029], [7.161, 5.288, 11.646], [0.971, 0.713, 7.922], [4.201, 2.12, 5.927], [4.209, 0.537, 5.565], [8.827, 8.846, 6.018], [8.459, 2.781, 17.201], [8.696, 10.343, 9.274], [0.707, 1.694, 6.639], [6.186, 9.282, 5.997], [2.077, 8.446, 6.76], [9.853, 7.606, 6.328], [4.667, 9.713, 6.385], [7.95, 5.284, 15.27], [3.643, 3.364, 9.871], [2.148, 4.085, 12.6], [6.563, 4.68, 9.048], [0.854, 7.152, 8.957], [7.895, 2.364, 10.965], [7.365, 2.613, 7.632], [4.771, 5.634, 11.037], [4.688, 10.034, 7.974], [0.964, 0.012, 15.802], [4.197, 4.334, 14.299], [1.033, 5.775, 9.728], [4.253, 2.589, 12.351], [10.065, 7.369, 7.954], [2.804, 2.816, 5.354], [7.881, 3.848, 8.55], [4.336, 0.949, 10.206], [8.553, 2.483, 14.132], [1.689, 9.894, 7.364], [1.978, 3.761, 7.631], [6.41, 4.855, 15.287], [6.604, 7.119, 9.717], [3.549, 8.567, 6.084], [7.71, 10.076, 8.021], [4.68, 2.371, 10.822], [0.995, 7.237, 15.158], [2.926, 2.761, 8.5], [8.186, 3.61, 5.335], [1.425, 3.113, 6.245], [3.737, 8.942, 10.346], [7.587, -0.043, 15.082], [8.432, 2.47, 12.501], [7.105, 8.444, 10.469], [7.309, 1.537, 14.696], [7.04, 8.177, 12.064], [0.864, 8.111, 11.575], [9.304, 6.249, 5.592], [7.235, 2.443, 6.01], [7.643, 9.903, 6.41], [7.726, 0.898, 5.719], [8.629, 3.355, 9.899], [8.698, 4.022, 14.623], [0.268, 4.088, 5.675], [0.856, 7.983, 5.776], [7.994, 4.749, 22.51], [9.107, 8.147, 18.867], [1.45, 2.997, 22.134], [9.211, 5.159, 18.914], [7.991, 1.25, 22.506], [-0.022, 9.998, 20.749], [9.364, 8.247, 21.035], [4.053, 1.228, 18.99], [4.747, 7.428, 13.654], [-0.024, 2.999, 20.747], [8.57, 7.963, 13.246], [8.575, 5.947, 16.613], [1.211, 6.562, 18.019], [2.701, 10.004, 20.551], [6.63, 8.552, 18.205], [1.45, 9.998, 22.136], [1.45, 6.496, 22.13], [6.701, 6.497, 22.138], [7.779, 6.468, 14.177], [6.951, 2.92, 18.367], [4.116, 8.249, 21.033], [5.043, 9.996, 18.5], [2.744, 8.25, 22.502], [8.235, 9.885, 18.371], [7.698, 6.54, 18.498], [2.715, 2.12, 14.427], [6.697, 2.997, 22.135], [1.29, 9.496, 12.345], [-0.196, 1.662, 17.029], [0.02, 5.174, 17.372], [0.301, 1.248, 22.562], [4.534, 6.703, 16.72], [2.744, 4.747, 22.501], [9.364, 1.248, 21.035], [3.023, 2.946, 18.345], [5.553, 8.251, 22.563], [5.226, 2.996, 20.745], [3.985, 8.267, 18.949], [0.569, 3.36, 17.815], [2.107, 7.136, 12.042], [2.819, 0.614, 15.697], [2.703, 6.499, 20.547], [3.894, 4.81, 19.004], [5.229, 6.499, 20.748], [4.112, 1.247, 21.035], [0.303, 4.75, 22.56], [0.472, 5.786, 15.424], [7.952, 9.998, 20.552], [6.699, 9.998, 22.135], [9.362, 4.748, 21.035], [7.994, 8.248, 22.508], [4.683, 4.663, 16.34], [0.303, 8.245, 22.561], [3.121, 6.532, 18.345], [4.552, 8.384, 15.383], [2.436, 7.743, 15.456], [-0.108, 8.226, 14.567], [5.018, 2.944, 17.343], [6.529, 4.93, 18.221], [7.951, 6.498, 20.552], [-0.021, 6.497, 20.741], [5.552, 4.748, 22.56], [9.635, 0.881, 18.734], [6.372, 9.408, 15.188], [4.115, 4.747, 21.031], [5.55, 1.247, 22.561], [2.697, 2.993, 20.548], [2.743, 1.249, 22.51], [3.565, 9.824, 14.253], [7.948, 3.001, 20.551], [6.673, 0.809, 18.466], [5.23, 9.999, 20.742], [2.047, 1.571, 17.293], [4.147, 9.959, 16.754], [3.501, 8.733, 12.391], [8.557, -0.106, 16.41], [6.281, 2.59, 10.827], [5.756, 5.626, 13.18], [0.159, 10.393, 13.94], [2.604, 5.286, 10.989], [8.551, 9.927, 13.823], [9.899, 1.805, 14.75]]}, "run_times": ["melt and quench of 2 cells with the learned potential PET-MAD, 64 runs (154 atoms): 1,735 to 4,875 s each on 4 vCPUs (AMD EPYC, Intel Xeon).", "r²SCAN relaxation, 128 runs (154 atoms): 93 to 988 s each on 16 vCPUs (AMD EPYC, Intel Xeon).", "HSE06 single point, 4 runs (154 atoms): 385 to 633 s each on 16 vCPUs (AMD EPYC, Intel Xeon)."]}